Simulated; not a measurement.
{"formula": "La3Mg2Bi6", "space_group": "C2/m", "property": "electric field gradients and quadrupole couplings", "method": {"name": "r²SCAN+rVV10", "program": "dft", "known_error": "In our tests on 74 crystals, 83 quadrupole couplings of various elements lay typically 10% from the measured ones, and within 25% four times in five, though small ones can be far off."}, "notes": ["The gradients are for atoms at rest. Vzz is the tensor's principal value of largest size. A coupling is the size of eQVzz/h, for the isotope's tabulated quadrupole moment Q (Stone, IAEA, INDC(NDS)-0833, 2021, and for Bi arXiv:2503.19488). A site's number counts its element's sites in the structure's order. The gradients are calculated with harder PAW data than usual, which can change the gradients at elements other than Bi by about a tenth.", "Spin–orbit coupling is left out, which can move the gradients at and beside Bi. In our tests it moved some heavy elements' by next to nothing, and Bi's in Bi₂Se₃ by over half."], "caution": "Some of these results are doubtful; see the notes after them.", "structure": {"cell": {"a": 23.061, "b": 4.528, "c": 13.653, "beta": 101.36}, "sites": [["La", "4i", 0.1106, 0, 0.865], ["La", "4i", 0.1123, 0, 0.5433], ["La", "4i", 0.1142, 0, 0.2042], ["Mg", "4i", 0.2515, 0, 0.094], ["Mg", "4i", 0.2518, 0, 0.4065], ["Bi", "2a", 0, 0, 0], ["Bi", "2d", 0, 0.5, 0.5], ["Bi", "4i", 0.0031, 0, 0.3347], ["Bi", "4i", 0.3319, 0, 0.609], ["Bi", "4i", 0.3326, 0, 0.9466], ["Bi", "4i", 0.337, 0, 0.2781], ["Bi", "4i", 0.4977, 0, 0.8326]], "relaxed_in": "r²SCAN+rVV10", "starting_structure": "a guess, made by putting other elements into another crystal's structure, and relaxing or resizing it with learned potentials"}, "values": {"sites": {"La1": {"Vzz_1e21_V_per_m2": 6.08, "asymmetry": 0.15, "isotope": "139La", "quadrupole_coupling_size_MHz": 30.3, "highest_NQR_line_MHz": 6.48}, "La2": {"Vzz_1e21_V_per_m2": 6.31, "asymmetry": 0.09, "isotope": "139La", "quadrupole_coupling_size_MHz": 31.4, "highest_NQR_line_MHz": 6.73}, "La3": {"Vzz_1e21_V_per_m2": 4.06, "asymmetry": 0.14, "isotope": "139La", "quadrupole_coupling_size_MHz": 20.2, "highest_NQR_line_MHz": 4.32}, "Mg1": {"Vzz_1e21_V_per_m2": -0.67, "asymmetry": 0.05, "isotope": "25Mg", "quadrupole_coupling_size_MHz": 3.23, "highest_NQR_line_MHz": 0.968}, "Mg2": {"Vzz_1e21_V_per_m2": -0.63, "asymmetry": 0.23, "isotope": "25Mg", "quadrupole_coupling_size_MHz": 3.04, "highest_NQR_line_MHz": 0.903}, "Bi1": {"Vzz_1e21_V_per_m2": -82.9, "asymmetry": 0.44, "Vzz_axis": "at 89° to its shortest bond (to Bi)", "isotope": "209Bi", "quadrupole_coupling_size_MHz": 846, "highest_NQR_line_MHz": 139}, "Bi2": {"Vzz_1e21_V_per_m2": -86.0, "asymmetry": 0.47, "Vzz_axis": "at 90° to its shortest bond (to Bi)", "isotope": "209Bi", "quadrupole_coupling_size_MHz": 878, "highest_NQR_line_MHz": 144}, "Bi3": {"Vzz_1e21_V_per_m2": -84.8, "asymmetry": 0.47, "Vzz_axis": "at 90° to its shortest bond (to Bi)", "isotope": "209Bi", "quadrupole_coupling_size_MHz": 865, "highest_NQR_line_MHz": 142}, "Bi4": {"Vzz_1e21_V_per_m2": 15.6, "asymmetry": 0.78, "Vzz_axis": "at 54° to its shortest bond (to Mg)", "isotope": "209Bi", "quadrupole_coupling_size_MHz": 159, "highest_NQR_line_MHz": 25.1}, "Bi5": {"Vzz_1e21_V_per_m2": 15.9, "asymmetry": 0.86, "Vzz_axis": "at 54° to its shortest bond (to Mg)", "isotope": "209Bi", "quadrupole_coupling_size_MHz": 162, "highest_NQR_line_MHz": 25.3}, "Bi6": {"Vzz_1e21_V_per_m2": -20.9, "asymmetry": 0.82, "Vzz_axis": "along b", "isotope": "209Bi", "quadrupole_coupling_size_MHz": 214, "highest_NQR_line_MHz": 33.6}, "Bi7": {"Vzz_1e21_V_per_m2": -82.7, "asymmetry": 0.5, "Vzz_axis": "at 90° to its shortest bond (to Bi)", "isotope": "209Bi", "quadrupole_coupling_size_MHz": 844, "highest_NQR_line_MHz": 138}}}, "ground_state": {"method": "r²SCAN+rVV10", "program": "dft", "energy_above_hull_meV_per_atom": 0, "magnetic_order": "none"}, "notes_on_the_results": {"notes": ["By Löwdin's projections, Bi1's p orbital along the axis of Vzz holds 1.37 electrons, and the two across it 1.00 each on average; Bi2's p orbital along the axis of Vzz holds 1.37 electrons, and the two across it 1.00 each on average; Bi3's p orbital along the axis of Vzz holds 1.36 electrons, and the two across it 1.00 each on average. These counts move charge from anions to cations, so they compare only between sites with like neighbours, and to about 0.03 electron. In our tests such counts followed large changes of a gradient, but not always those of about 10%.", "At La1, La2, La3, Mg1 and Mg2, a coarser mesh of k-points may change the gradient by up to a quarter, or by 0.04 × 10²¹ V/m² where it is small.", "Where the asymmetry is near 1, Vzz's sign and axis say little."]}, "run_times": {"this_property": ["r²SCAN+rVV10 single point with electric field gradients, 2 runs (22 atoms, 800 eV cutoff): 2.4 min (144 k-points) and 7.0 min (300 k-points) on 16 vCPUs (Intel Xeon).", "r²SCAN+rVV10 single point (22 atoms, 144 k-points): 88 s on 16 vCPUs (Intel Xeon).", "Together these used 2.9 vCPU-hours."]}}